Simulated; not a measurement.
{"formula": "Ca2B6O11", "space_group": "P2_1/c", "property": "point defect", "of": {"defect": "B vacancy", "site": ["B", "4e", 0.196, 0.237, 0.3073]}, "method": {"name": "r²SCAN supercell at one k-point, searched from several starting structures in PBEsol, corrected for its size, and set against HSE06's band edges", "program": "VASP 6.6.1, with our DFT code for the band edges and the permittivity, and pydefect 0.10.1 for the correction"}, "notes": ["The remaining notes are on the crystal's structure and ground state.", "The gap in r²SCAN is typically 20 to 30% too narrow, by our tests."], "caution": "Some of these results are doubtful; see the notes after them.", "structure": {"cell": {"a": 8.568, "b": 10.724, "c": 8.631, "beta": 111.31}, "sites": [["Ca", "4e", 0.0251, 0.0085, 0.2814], ["Ca", "4e", 0.4157, 0.1615, 0.6406], ["B", "4e", 0.0092, 0.2495, 0.9881], ["B", "4e", 0.196, 0.237, 0.3073], ["B", "4e", 0.24, 0.6157, 0.6212], ["B", "4e", 0.2852, 0.6554, 0.1006], ["B", "4e", 0.287, 0.0635, 0.9599], ["B", "4e", 0.4163, 0.08, 0.267], ["O", "4e", 0.0709, 0.1988, 0.1543], ["O", "4e", 0.0803, 0.6527, 0.6261], ["O", "4e", 0.1142, 0.6351, 0.0287], ["O", "4e", 0.1437, 0.195, 0.4448], ["O", "4e", 0.2199, 0.5506, 0.463], ["O", "4e", 0.2239, 0.1241, 0.8075], ["O", "4e", 0.326, 0.5352, 0.7647], ["O", "4e", 0.3458, 0.7264, 0.6376], ["O", "4e", 0.362, 0.1803, 0.3462], ["O", "4e", 0.3983, 0.5582, 0.1378], ["O", "4e", 0.3997, 0.1189, 0.0959]], "relaxed_in": "r²SCAN", "starting_structure": "a calculated one from the Materials Project"}, "values": {"host_band_gap_eV": 7.52, "stable_charges": [3, 2, 1, 0, -1, -2, -3], "further_charges_may_be_stable": true, "transition_levels": [{"charges": "+3/+2", "above_valence_band_eV": 0.04, "below_conduction_band_eV": 7.48}, {"charges": "+2/+1", "above_valence_band_eV": 0.44, "below_conduction_band_eV": 7.08}, {"charges": "+1/0", "above_valence_band_eV": 1.92, "below_conduction_band_eV": 5.6}, {"charges": "0/-1", "above_valence_band_eV": 2.32, "below_conduction_band_eV": 5.21}, {"charges": "-1/-2", "above_valence_band_eV": 2.99, "below_conduction_band_eV": 4.53}, {"charges": "-2/-3", "above_valence_band_eV": 3.08, "below_conduction_band_eV": 4.44}], "formation_energy_with_fermi_level_at_valence_band_top_eV": {"+3": 2.38, "+2": 2.42, "+1": 2.86, "0": 4.77, "-1": 7.09, "-2": 10.08, "-3": 13.16}, "formation_energy_with_fermi_level_in_mid_gap_eV": 1.88, "growth_for_these_energies": {"favours_the_defect": "most", "chemical_potentials_from_elements_at_0_K_eV": {"B": -4.95}, "in_equilibrium_with": ["O₂ gas at 1000 K and 1 bar", "solid CaB₂O₄ from the Materials Project"]}, "opposite_growth": {"chemical_potentials_from_elements_at_0_K_eV": {"B": -0.16}, "in_equilibrium_with": ["solid CaB₂O₄ from the Materials Project", "solid B₆O from the Materials Project"], "adds_to_formation_energy_eV": 4.79}, "unpaired_electrons": {"+3": 0, "+2": 1, "+1": 0, "0": 1, "-1": 0, "-2": 1, "-3": 0}, "capture_of_a_carrier": {"charge_before": -2, "captures": "electron", "zero_phonon_line_eV": 4.44, "relaxation_energy_eV": 1.88, "mean_phonon_energy_meV": 92, "huang_rhys_factor": 20.5, "classical_barrier_to_nonradiative_capture_eV": 0.87, "emission_peak_if_radiative_eV": 2.56, "emission_width_at_300_K_eV": 1.01}}, "ground_state": {"method": "r²SCAN", "program": "our DFT code", "energy_above_hull_meV_per_atom": 0, "magnetic_order": "none"}, "notes_on_the_results": {"notes": ["Charges from +3 to −3 were calculated, in a supercell of 76 atoms whose images lie 8.6 Å apart. There, at one mean-value k-point, away from Γ, VASP relaxed 58 defect structures with PBEsol, and then, with r²SCAN, the best at each charge that the defect held. A relaxation stops, often at its first step in the second functional, once it is predicted to gain under 4 meV more in the first or 8 meV in the second, and that gain is counted. One that runs out of steps may have up to 50 meV left. The size correction (after Kumagai and Oba) uses a static permittivity of 6.6 to 7.3 by axis. Of three sites it is on the one that is lowest at a charge of −3, by 0.27 and 1.21 eV in PBEsol. Its other charges were started only there, and on another site its levels may differ. Of the six sites that B has, only three were calculated.", "Aligned by the mean electrostatic potential, HSE06's valence-band top lies 0.86 eV below r²SCAN's, and its conduction-band bottom 0.35 eV above r²SCAN's, whose gap is 6.31 eV with the supercell's settings. Unless it is said below, a deep level stays put while those edges move, so its depth changes by that edge's shift.", "At a charge of −3, its 4 nearest O (at first 1.43 to 1.51 Å away) move by up to 0.6 Å outwards. At a charge of −2, with one unpaired electron and 69% of the atoms' spin on one O, its 4 nearest O (at first 1.43 to 1.51 Å away) move by up to 0.5 Å outwards. At a charge of −1, its 4 nearest O (at first 1.43 to 1.51 Å away) move by up to 0.5 Å outwards and 0.3 Å inwards, and two O have formed a bond of 1.51 Å. At a charge of 0, with one unpaired electron and 88% of the atoms' spin on two O, its 4 nearest O (at first 1.43 to 1.51 Å away) move by up to 0.5 Å outwards and 0.5 Å inwards, and two O have formed a bond of 1.41 Å. At a charge of +1, one O atom nearby moves 1.2 Å, into the empty site, and then has 2 O at 1.46 Å.", "At a charge of −2 the defect can capture an electron from the conduction-band bottom, which frees 4.44 eV. The atoms then move, by 3.9 amu^½ Å in mass-weighted distance, and give 1.88 eV to phonons, so the emission peaks at 2.56 eV. Of that relaxation, 0.72 eV is the correction for the cell's size, mostly for the ions' polarisation beyond it. The motion and its forces are only those within the cell. By the forces that set off that motion, the phonons' mean energy is 92 meV, and so the Huang–Rhys factor is 20. That makes the band 0.98 eV wide at half its height in the cold, and 1.01 eV at 300 K. The two states' parabolas cross 0.87 eV up, which is the classical barrier to capture without light. Any error in HSE06's gap passes into these energies. Stiff modes rule the phonons' mean energy, so the Huang–Rhys factor is a lower bound. The electron is taken from its band's edge, though by this method it first traps itself in this crystal, by 1.54 eV, which would lower the zero-phonon line by as much. In our tests in GaN, this method's emission peaks were 0.15 to 0.9 eV too low.", "At a charge of −1 or above, the vacancy's holes can bond the anions around it in many ways. So further starting structures brought those anions together, or moved one towards the empty site. The most promising new structures, if any, were also relaxed in r²SCAN, and count where it finds them clearly lower. A still lower one isn't ruled out. That near the valence-band top, and at so high a charge, (+3/+2) may not lie in the gap at all, given the error of the correction for the cell's size.", "A separate search, for the crystal's neutral vacancies, which our DFT code relaxed from a learned potential's guesses, found this defect lower, with a formation energy at the valence-band top of 4.23 eV at a charge of 0, though perhaps on another site. So a stable charge or a level may be missing or wrong here.", "O₂ is taken as no richer than at 1000 K and 1 bar, and all else is at 0 K. With the Fermi level less than 3.13 eV below the conduction-band bottom its energy is below zero, so it would form until it had pushed the Fermi level back.", "The size correction reaches 2.6 eV, so the energy at a charge of +3 and −3 is less sure. The level (+3/+2) lies inside r²SCAN's own valence band, and would leave the gap if it moved with that edge to HSE06's. The level (+2/+1) lies inside r²SCAN's own valence band, and would leave the gap if it moved with that edge to HSE06's. By this method, the last hole at a charge of +3 and +2 is bound hardly more deeply, if at all, than one that traps itself in the perfect crystal, which gains 0.97 eV with its self-interaction avoided. So it may belong or pass to the host, and those charges may not be stable. The charge −2 is stable by only 0.05 eV, which is within this method's error, so it may not be stable at all. Its structure at a charge of +3 and +2 isn't described here, and may differ by bonds that are broken or made. Only the nearest neighbours are listed, so longer bonds may be left out. HSE06 often makes so wide a gap too narrow, by a few tenths of an eV or, in the widest, by over 2 eV, so levels may lie further from one edge or both than is given, and one just inside the true gap may be missed. The edges' error also passes into the formation energies of charged states, and of those with a shallow or localised carrier."], "on_the_method": {"known_error": "This sort of defect wasn't checked systematically, but donors' levels deeper than 0.1 eV were 0.4 eV from measured ones on average, and anion vacancies' 0.6 eV; formation energies were 0.5 eV off for Schottky and Frenkel pairs, nearly all in halides, and a like calculation of neutral oxygen vacancies was 0.8 eV off."}}, "run_times": {"this_property": ["Our DFT code, r²SCAN single point (76 atoms, 16 k-points): 23 s on 16 vCPUs (Intel Xeon).", "Our DFT code, HSE06 single point (76 atoms, 8 k-points): 2.4 min on 32 vCPUs (Intel Xeon).", "Our DFT code, r²SCAN single point with band energies (76 atoms, 36 k-points, bands at 4 k-points): 23 s on 16 vCPUs (Intel Xeon).", "Our DFT code, r²SCAN DFPT Γ-point phonons, permittivity and Born charges with their ground state (76 atoms, 16 k-points, further k-points of its own for the field's response): 12 min on 16 vCPUs (Intel Xeon).", "pydefect, finite-size charge corrections, 66 runs: 2 to 4 s each on 4 vCPUs, summing to 2.8 min.", "Its runs, timed or not, include those on the perfect crystal, and any on an element, but not those behind its hull of competing phases."]}}